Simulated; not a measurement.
{"formula": "Sr2Mg2Zn", "space_group": "C2/c", "property": "optical response and colour of a metal", "method": {"name": "r²SCAN", "program": "dft", "known_error": "In our tests on 21 metals, its reflectance near 633 nm missed the measured one by 4 percentage points in the median, but by 19 to 28 in copper, TiN and AuAl₂, and in an earlier test by 38 in VN."}, "notes": ["The spectrum is that of independent particles, without local fields or spin–orbit coupling. The free electrons' damping isn't calculated, but taken as 0.1 eV. The transitions between bands are smeared by 0.1 eV, and their lifetimes, which would smooth peaks and dips, are left out.", "A reflectance is a flat surface's at normal incidence, and the colour is that of its mirror reflection in daylight. They and ε are means over polarisations. The film is free-standing and has that mean ε, and the sunlight is AM1.5G. The sphere is far smaller than the wavelength, and a value for a range is a mean over photon energy.", "The lowest plasmon is taken as the first energy at which ε₁ rises through zero with an ε₂ under 2, or under 5 if that zero is sharp. The strongest peak of energy loss can lie far higher. Over 8 eV ε₁ often grazes zero, so the plasmon can be many eV wide, and another zero could have counted. Its energy hasn't been tested against measurement."], "values": {"unscreened_plasma_energy_of_free_electrons_eV": 3.21, "least_unscreened_plasma_energy_over_polarisations_eV": 2.19, "polarisation_of_plasmon_and_onset": "in the direction in which the crystal conducts best", "lowest_plasmon_eV": 9.46, "interband_onset_eV": null, "reflectance_percent": {"450 nm": 63, "550 nm": 68, "633 nm": 68, "650 nm": 68}, "permittivity_at_633_nm": {"ε1": -10, "ε2": 11}, "interband_ε2": {"0.5 eV": 75, "0.75 eV": 50, "1 eV": 38, "1.25 eV": 24, "1.5 eV": 16, "2 eV": 11, "3 eV": 4.9, "5 eV": 2.3}, "plasmonic_quality_−ε1/ε2_at_633_nm": 0.89, "colour_CIELAB": {"L*": 86, "a*": -1, "b*": 4, "C*": 4}, "sunlight_absorbed_by_an_opaque_piece_percent": 30, "daylight_through_a_10_nm_film_percent": 39, "width_of_hyperbolic_range_eV": 0.0, "absorption_of_a_small_sphere_in_water_um2_per_um3": {"400 to 700 nm": 32, "700 to 1350 nm": 4.9}, "mean_interband_ε2_from_800_to_2500_nm": 38}, "structure": {"cell": {"a": 11.757, "b": 7.173, "c": 7.921, "beta": 109.02}, "sites": [["Sr", "8f", 0.1634, 0.0845, 0.1431], ["Mg", "8f", 0.0894, 0.3843, 0.456], ["Zn", "4e", 0, 0.7126, 0.25]], "relaxed_in": "r²SCAN", "starting_structure": "a calculated one from the Alexandria database"}, "ground_state": {"method": "r²SCAN", "program": "dft", "energy_above_hull_meV_per_atom": 57, "magnetic_order": "none"}, "notes_on_the_results": {"notes": ["The free electrons' plasma energy is 3.21 eV (4.2 at 20° from c, 3.0 along b and 2.2 at 39° from a). The plasmon is given for light polarised in the direction in which the crystal conducts best. With the transitions between bands, the lowest plasmon lies at 9.46 eV, where that polarisation's ε₁ rises through zero and ε₂, with the free electrons' part, is 0.37.", "For light polarised in the direction in which the crystal conducts best, the ε₂ of the transitions between bands is already over 1 at 0.3 eV, the lowest energy that is looked at, so no onset is given. A clear window, in which it stays under 1 just above the plasmon, is looked for only where the plasmon lies under 5 eV.", "At 633 nm, depending on the polarisation, the reflectance runs from 64 to 71%, a contrast of 7 points.", "The absorption of a small sphere of it in water has no strong, clear peak between 0.5 and 5 eV, but rises to 150 μm² per μm³ by 5 eV. The sphere's plasmon needs ε₁ near −3.5 and a small ε₂.", "From 0.3 eV, the lowest energy that is looked at, to 0.89 eV, ε₁ is negative for one polarisation and positive for another. But to count as hyperbolic it has to be larger in size than ε₂ in both, and no such range is 0.05 eV wide. Within that stretch it comes nearest at 0.52 eV, where ε is −93 + 96i at 22° from c and 17 + 66i at 41° from a."]}, "run_times": {"this_property": ["r²SCAN single point with independent-particle optics (10 atoms, 192 k-points, 159 bands, k·p interpolation between the k-points): 61 s on 16 vCPUs (AMD EPYC)."]}}